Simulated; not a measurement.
{"formula": "YPdAg", "space_group": "I4mm", "property": "optical response and colour of a metal", "method": {"name": "r²SCAN", "program": "dft", "known_error": "In our tests on 21 metals, its reflectance near 633 nm missed the measured one by 4 percentage points in the median, but by 19 to 28 in copper, TiN and AuAl₂, and in an earlier test by 38 in VN."}, "notes": ["The spectrum is that of independent particles, without local fields or spin–orbit coupling. The free electrons' damping isn't calculated, but taken as 0.1 eV. The transitions between bands are smeared by 0.1 eV, and their lifetimes, which would smooth peaks and dips, are left out.", "A reflectance is a flat surface's at normal incidence, and the colour is that of its mirror reflection in daylight. They and ε are means over polarisations. The film is free-standing and has that mean ε, and the sunlight is AM1.5G. The sphere is far smaller than the wavelength, and a value for a range is a mean over photon energy. The dip is the lowest clear local minimum from 390 to 750 nm, and its place is only rough.", "r²SCAN puts the filled d bands of Ag too high, so any transitions from them begin too low, in a true metal by some tenths of an eV.", "The lowest plasmon is taken as the first energy at which ε₁ rises through zero with an ε₂ under 2, or under 5 if that zero is sharp. The strongest peak of energy loss can lie far higher. Over 8 eV ε₁ often grazes zero, so the plasmon can be many eV wide, and another zero could have counted. Its energy hasn't been tested against measurement."], "caution": "The crystal's structure or ground state is in some doubt; see the notes after the results.", "values": {"unscreened_plasma_energy_of_free_electrons_eV": 4.38, "least_unscreened_plasma_energy_over_polarisations_eV": 4.28, "polarisation_of_plasmon_and_onset": "none, as they are those of the mean ε", "lowest_plasmon_eV": 10.4, "interband_onset_eV": null, "reflectance_percent": {"450 nm": 34, "550 nm": 30, "633 nm": 46, "650 nm": 50}, "permittivity_at_633_nm": {"ε1": -2.4, "ε2": 6.0}, "dip_in_reflectance": {"wavelength_nm": 540, "reflectance_percent": 30}, "interband_ε2": {"0.5 eV": 13, "0.75 eV": 23, "1 eV": 34, "1.25 eV": 38, "1.5 eV": 16, "2 eV": 5.7, "3 eV": 9.1, "5 eV": 11}, "plasmonic_quality_−ε1/ε2_at_633_nm": 0.39, "colour_CIELAB": {"L*": 65, "a*": 11, "b*": -1, "C*": 11}, "sunlight_absorbed_by_an_opaque_piece_percent": 47, "daylight_through_a_10_nm_film_percent": 52, "width_of_hyperbolic_range_eV": 0.0, "absorption_of_a_small_sphere_in_water_um2_per_um3": {"400 to 700 nm": 22, "700 to 1350 nm": 7.1}, "mean_interband_ε2_from_800_to_2500_nm": 27}, "structure": {"cell": {"a": 3.642, "c": 9.114}, "sites": [["Y", "2a", 0, 0, 0], ["Pd", "2a", 0, 0, 0.3423], ["Ag", "2a", 0, 0, 0.6782]], "relaxed_in": "r²SCAN", "starting_structure": "a calculated one from the Alexandria database"}, "ground_state": {"method": "r²SCAN", "program": "dft", "energy_above_hull_meV_per_atom": 56, "magnetic_order": "none"}, "notes_on_the_results": {"notes": ["The free electrons' plasma energy is 4.38 eV (4.3 across c and 4.6 along c). The mean ε₁ first rises through zero at 0.76 eV, but with an ε₂ of 28 that is too damped to count as a plasmon. The lowest zero that is sharp, or has little loss, is the plasmon at 10.40 eV.", "Up to 8 eV, the mean ε₂ of the transitions between bands has local peaks of 39 at 1.2 eV, 12 at 3.7 eV and 12 at 5.0 eV. It is already over 1 at 0.3 eV, the lowest energy that is looked at, so no onset is given. A clear window, in which it stays under 1 just above the plasmon, is looked for only where the plasmon lies under 5 eV.", "At 633 nm, by axis, ε is −4.8 + 6.3i across c and 2.5 + 5.6i along c. Depending on the polarisation, it reflects 56% across c and 26% along c, a contrast of 30 points.", "Between 0.5 and 5 eV, a small sphere of it in water absorbs with its most prominent peak at 2.03 eV, where its cross-section for each volume is 29 μm² per μm³ and ε is −3.1 + 6.0i for the polarisation that absorbs most. By 5 eV that cross-section has risen further, to 41. The sphere's plasmon needs ε₁ near −3.5 and a small ε₂.", "From 0.68 eV to 1.17 eV, ε₁ is negative for one polarisation and positive for another, and that is the widest of several such stretches. But to count as hyperbolic it has to be larger in size than ε₂ in both, and no such range is 0.05 eV wide. Within that stretch it comes nearest at 0.85 eV, where ε is 9.6 + 33i across c and −7.4 + 25i along c.", "The remaining notes are on the crystal's structure and ground state.", "The crystal lies 56 meV per atom above another structure of this formula, one from Alexandria in space group Cmcm."]}, "run_times": {"this_property": ["r²SCAN single point with independent-particle optics (3 atoms, 972 k-points, 486-point k-mesh for the optics, 54 bands, k·p interpolation between the k-points): 17 s on 4 vCPUs (AMD EPYC)."]}}